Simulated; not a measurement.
{"formula": "FeSe2", "space_group": "Pnnm", "property": "the elastic constants, and the bulk, shear and Young's moduli", "method": {"name": "small strains, starting from the crystal as relaxed in vdW-DF2", "program": "VASP 6.6.1", "run_in": "vdW-DF2", "as_run": ["VASP strained the relaxed crystal, in vdW-DF2."], "in_general": "The cell is strained slightly along each independent direction, its atoms are relaxed, and the elastic constants are read from the stresses, in the ground state's own method and magnetic order. The moduli are Hill's means for a dense polycrystal at 0 K. They say how a perfect crystal gives at first, and nothing of when it yields or breaks. Our DFT code, VASP or ABINIT gives the forces and stresses, and our own scripts fit the constants to them. Outside our DFT code they also relax the atoms, and they correct VASP's stress for its cutoff."}, "notes": ["VASP strained the relaxed crystal, in vdW-DF2."], "values": {"bulk_modulus_in_GPa": 87, "shear_modulus_in_GPa": 69, "Young's_modulus_in_GPa": 163}, "structure": {"cell": {"a": 5.021, "b": 6.019, "c": 3.729}, "sites": [["Fe", "2a", 0, 0, 0], ["Se", "4g", 0.2174, 0.3676, 0]], "relaxed_in": "vdW-DF2", "starting_structure": "a measured one from the Crystallography Open Database"}, "notes_on_the_results": {"notes": ["Elastic constants in GPa (atoms relaxed under strains of about 1%, x along a and y in the plane of a and b): C₁₁ = 168, C₁₂ = 30.0, C₁₃ = 56.0, C₂₂ = 205, C₂₃ = 31.5, C₃₃ = 173, C₄₄ = 56.1, C₅₅ = 73.5, C₆₆ = 75.3.", "A polycrystal, by Hill's mean: bulk modulus 86.8 GPa, shear modulus 68.6 GPa, Young's modulus 163 GPa, Poisson's ratio 0.19."]}, "run_times": {"this_calculation": ["The learned potential PET-OMat, finite-difference Hessian to precondition DFT's relaxation, 6 runs (6 atoms): 7 to 8 s each on 4 vCPUs (Intel Xeon), summing to 43 s.", "VASP, vdW-DF2 relaxation in a fixed cell for the elastic constants, 6 runs (6 atoms, 2,772 k-points): from 7.7 min (2 steps) to 19 min (3 steps) on 16 vCPUs, summing to 75 min.", "Together these used 20 vCPU-hours."]}}